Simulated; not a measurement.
{"formula": "Pb2VO(SeO3)3", "space_group": "P2_1/c", "property": "electric field gradients and quadrupole couplings", "method": {"name": "r²SCAN+U (U = 1 eV on V)", "program": "dft", "known_error": "In our tests on 74 crystals, none a known magnet or with a U, 83 quadrupole couplings lay typically 10% from the measured ones, but small ones can be far off, and in four salts with nearly degenerate d orbitals Fe's Mössbauer splittings were mostly 1.6 to 3 times too large."}, "notes": ["The gradients are for atoms at rest. Vzz is the tensor's principal value of largest size. A coupling is the size of eQVzz/h, for the isotope's tabulated quadrupole moment Q (Stone, IAEA, INDC(NDS)-0833, 2021). A site's number counts its element's sites in the structure's order.", "Spin–orbit coupling is left out, which can move the gradients at and beside Pb. In our tests it moved some heavy elements' by next to nothing, and Bi's in Bi₂Se₃ by over half.", "We haven't compared a gradient at Pb1 and Pb2 with measurement, so the known error doesn't cover it.", "The gradients are those of the magnetic state, whose order, uneven filling of the orbitals or slight distortion can give a site a gradient or an asymmetry that the structure's symmetry forbids. Where it makes a site's atoms differ, the largest is given. An NQR line leaves out the hyperfine field of that order, which would split it.", "The remaining notes are on the crystal's structure and ground state.", "r²SCAN+U can choose the wrong magnetic order, or give one to a crystal that really has none.", "A U can give moments to a compound with one d electron that really has none, as it does the metal SrVO₃, and VO₂, whose ions really pair."], "caution": "Some of these results are doubtful; see the notes after them.", "structure": {"cell": {"a": 5.195, "b": 16.151, "c": 12.417, "beta": 113.81}, "sites": [["Pb", "4e", 0.0663, 0.0078, 0.3164], ["Pb", "4e", 0.2977, 0.5876, 0.562], ["V", "4e", 0.3199, 0.6936, 0.0634], ["Se", "4e", 0.0365, 0.2089, 0.7906], ["Se", "4e", 0.3137, 0.1474, 0.5847], ["Se", "4e", 0.4018, 0.1259, 0.1557], ["O", "4e", 0.0069, 0.1147, 0.4692], ["O", "4e", 0.011, 0.1105, 0.8371], ["O", "4e", 0.1384, 0.7334, 0.4728], ["O", "4e", 0.1438, 0.0519, 0.095], ["O", "4e", 0.2517, 0.7461, 0.2007], ["O", "4e", 0.3174, 0.2428, 0.9102], ["O", "4e", 0.3197, 0.5706, 0.3445], ["O", "4e", 0.3556, 0.0719, 0.6839], ["O", "4e", 0.4327, 0.1176, 0.2976], ["O", "4e", 0.4317, 0.617, 0.9644]], "relaxed_in": "r²SCAN+U (U = 1 eV on V)", "starting_structure": "a calculated one from the Materials Project"}, "values": {"sites": {"Pb1": {"Vzz_1e21_V_per_m2": 9.71, "asymmetry": 0.96}, "Pb2": {"Vzz_1e21_V_per_m2": -14.9, "asymmetry": 0.33}, "V": {"Vzz_1e21_V_per_m2": 1.07, "asymmetry": 0.37, "Vzz_axis": "at 74° to its shortest bond (to O)", "isotope": "51V", "quadrupole_coupling_size_MHz": 1.34, "highest_NQR_line_MHz": 0.284}, "Se1": {"Vzz_1e21_V_per_m2": -35.1, "asymmetry": 0.09}, "Se2": {"Vzz_1e21_V_per_m2": -34.7, "asymmetry": 0.16}, "Se3": {"Vzz_1e21_V_per_m2": -36.4, "asymmetry": 0.1}, "O1": {"Vzz_1e21_V_per_m2": 13.1, "asymmetry": 0.53, "isotope": "17O", "quadrupole_coupling_size_MHz": 8.13, "highest_NQR_line_MHz": 2.32}, "O2": {"Vzz_1e21_V_per_m2": 13.1, "asymmetry": 0.29, "isotope": "17O", "quadrupole_coupling_size_MHz": 8.13, "highest_NQR_line_MHz": 2.4}, "O3": {"Vzz_1e21_V_per_m2": -2.73, "asymmetry": 0.62, "isotope": "17O", "quadrupole_coupling_size_MHz": 1.69, "highest_NQR_line_MHz": 0.476}, "O4": {"Vzz_1e21_V_per_m2": 12.6, "asymmetry": 0.29, "isotope": "17O", "quadrupole_coupling_size_MHz": 7.83, "highest_NQR_line_MHz": 2.31}, "O5": {"Vzz_1e21_V_per_m2": 14.3, "asymmetry": 0.21, "isotope": "17O", "quadrupole_coupling_size_MHz": 8.84, "highest_NQR_line_MHz": 2.63}, "O6": {"Vzz_1e21_V_per_m2": 13.9, "asymmetry": 0.12, "isotope": "17O", "quadrupole_coupling_size_MHz": 8.62, "highest_NQR_line_MHz": 2.58}, "O7": {"Vzz_1e21_V_per_m2": 13.5, "asymmetry": 0.37, "isotope": "17O", "quadrupole_coupling_size_MHz": 8.35, "highest_NQR_line_MHz": 2.44}, "O8": {"Vzz_1e21_V_per_m2": 13.3, "asymmetry": 0.25, "isotope": "17O", "quadrupole_coupling_size_MHz": 8.24, "highest_NQR_line_MHz": 2.44}, "O9": {"Vzz_1e21_V_per_m2": 13.4, "asymmetry": 0.19, "isotope": "17O", "quadrupole_coupling_size_MHz": 8.27, "highest_NQR_line_MHz": 2.46}, "O10": {"Vzz_1e21_V_per_m2": 12.5, "asymmetry": 0.21, "isotope": "17O", "quadrupole_coupling_size_MHz": 7.76, "highest_NQR_line_MHz": 2.31}}}, "ground_state": {"method": "r²SCAN+U", "program": "dft", "energy_above_hull_meV_per_atom": 0, "magnetic_order": "ferromagnetic", "kind_of_order_is_decided_in_this_method": false}, "notes_on_the_results": {"notes": ["By Löwdin's projections, V's d orbitals hold 3.20 electrons, and dxy + dx²−y² − (dxz + dyz)/2 − dz² is −0.12, with z along the axis of Vzz. These counts move charge from anions to cations, so they compare only between sites with like neighbours, and to about 0.03 electron. A positive imbalance makes Vzz more positive, but uneven p orbitals, which aren't counted, often outweigh it.", "Where the asymmetry is near 1, Vzz's sign and axis say little.", "The remaining notes are on the crystal's structure and ground state.", "The magnetic order is undecided, since the lowest states are too close to rank with confidence.", "The gap depends on the order: in r²SCAN+U and on the same k-points, another state, with opposed spins and no net moment, has a gap that is 0.05 eV wider.", "The electrons with a U may settle in several states, and this is the lowest that a search found in this cell."]}, "run_times": {"this_property": ["r²SCAN+U single point with electric field gradients (64 atoms, 48 k-points, spin-polarised): 5.4 min on 16 vCPUs (Intel Xeon).", "r²SCAN+U single point (64 atoms, 48 k-points, spin-polarised): 3.0 min on 16 vCPUs (AMD EPYC).", "Together these used 2.2 vCPU-hours."]}}